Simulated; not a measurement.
{"reaction": "Cr(hfac)3 + H2O → Cr(OH)(hfac)2 + Hhfac", "what": "Exchange of hfac in tris(hexafluoroacetylacetonato)chromium with H2O, in the gas", "ligands": {"hfac": "hexafluoroacetylacetonato", "OH": "hydroxo"}, "about": "Each species is calculated as one uncharged molecule in vacuum, in its lowest form found, whatever its form in a real solid, liquid or vapour. Molecules are chosen to fill series, and some have never been made.", "series": ["Exchange of hfac in M(hfac)3 with H2O, in the gas", "Exchange of X in CrX3 with H2O, in the gas"], "method": {"program": "The DFT code, in Gaussian basis sets, with all electrons and scalar relativity (X2C).", "structures": "Shapes, conformers and spins were searched with the learned potential OrbMol-v2. The lowest few of each spin were then relaxed in PBE0-D3(BJ), which also gave the harmonic vibrations. That used x2c-TZVPPall on C and H, and the energies' basis on other atoms.", "energies": "Single points on those structures, each with a search for lower electronic states, in x2c-TZVPPall (quadruple zeta from K on) with added diffuse functions, and with no counterpoise correction. Open shells are unrestricted, and so is a singlet where that lowers it. Each species has the spin that is lowest in ωB97M-V, which is the main method. ωB97M(2) is a double hybrid. Its second-order term can fail badly for a partly filled d shell, above all in the first row.", "thermal_terms": "An ideal gas at 1 bar, of rigid rotors with PBE0-D3(BJ)'s unscaled harmonic vibrations. The entropy of modes under about 100 cm⁻¹ is damped by Grimme's formula. Only one conformer counts, so entropies and free energies of floppy molecules are rough. All the methods share these terms, and the spin–orbit shift.", "charges_and_bond_orders": "Intrinsic charges and spin populations come from the DFT code's own form of intrinsic atomic orbitals, and bond orders are Wiberg–Mayer indices in similar orbitals.", "spin_orbit_coupling": "Only degenerate radicals' first-order lowering is counted, from their PBE0 orbitals, or for a free atom from the DFT code's built-in PBE atom."}, "check_against_measurements": "This reaction counts as unchecked, as the check had too few cases like it. On 30 measured exchange enthalpies (nearly all the mean, per ligand, of replacing all of a centre's halides, methyls or hydrides with HF or water), ωB97M-V is off by a mean of 5 kJ/mol (11%), and passes the marks that were set beforehand.", "check_of_the_search": "Of 139 random reactions that were searched again, with 2.5 times the effort and other random starts, 0 of 263 species and 2 of 32 saddles came out over 4 kJ/mol lower. The largest fall in a barrier was 41 kJ/mol (13%). The reaction enthalpies moved by a mean of 0.1 kJ/mol (0.04%). That leaves out 1 whose repeat hadn't ended.", "products_less_reactants": {"enthalpy_at_298_K_kJ_per_mol": {"ωB97M-V": 148.3, "PBE0-D3(BJ)": 142.1, "r²SCAN-D4": 147.7, "ωB97M(2)": 148.0}, "agreement": "The 4 values agree on its sign. They span 6 kJ/mol, or 4% of ωB97M-V's.", "its_parts_kJ_per_mol": {"ωB97M-V electronic energy": 149.9, "spin–orbit shift": 0.0, "PBE0-D3(BJ) zero-point energy": 3.4, "heating to 298 K": -5.0}, "PBE0-D3(BJ)_entropy_at_298_K_J_per_mol_K": 77, "ωB97M-V_Gibbs_energy_at_1_bar_kJ_per_mol": {"298 K": 125, "500 K": 108, "700 K": 91}, "D3(BJ)_dispersion's_part_of_PBE0's_value_kJ_per_mol": 14.5}, "barrier": {"path": "One step, in the reactant's spin, in which one molecule of the co-reactant binds to the centre, and passes a hydrogen to the leaving ligand's donor atom. No other mechanism was searched, and one may be faster. Any complex of the two reactants isn't calculated here. Where a Lewis acid meets a base such as NH3 or H2O, the barrier from their complex can be higher by 100 kJ/mol or more.", "search": "It's the lowest found in 32 tries with the learned potential OrbMol-v2, refined in PBE0-D3(BJ). Only the potential's own saddle, which lies close by, was followed downhill to both sides.", "check_against_measurements": "This kind of step is unchecked, as the check had no such case. A check on 9 measured activation energies (of β-hydride elimination from alkyls of B, Al and Ga, and of the decay of SiH4, Si2H6 and GeH4) missed its marks, as only 5 gave a saddle in PBE0. With ωB97M-V added for such saddles, 9 of the same cases give one, and ωB97M-V is off by a mean of 10 kJ/mol (6.3%), and most on Si2H6, whose saddle lies under its products. Its changes between like molecules are 83% off, and too few are clear for a verdict.", "notes": ["In enthalpy the saddle lies below the separate products, so parting those takes more than this barrier."], "from_the_separate_reactants_to_the_saddle_without_tunnelling": {"enthalpy_at_298_K_kJ_per_mol": {"ωB97M-V": 95.2, "PBE0-D3(BJ)": 99.0, "r²SCAN-D4": 98.4, "ωB97M(2)": 98.2}, "agreement": "The 4 values agree on its sign. They span 4 kJ/mol, or 4% of ωB97M-V's.", "its_parts_kJ_per_mol": {"ωB97M-V electronic energy": 101.1, "spin–orbit shift": 0.0, "PBE0-D3(BJ) zero-point energy": -1.7, "heating to 298 K": -4.1}, "PBE0-D3(BJ)_entropy_at_298_K_J_per_mol_K": -136, "ωB97M-V_Gibbs_energy_at_1_bar_kJ_per_mol": {"298 K": 136, "500 K": 165, "700 K": 194}, "D3(BJ)_dispersion's_part_of_PBE0's_value_kJ_per_mol": -10.4}, "saddle_in_PBE0-D3(BJ)": {"imaginary_wavenumber_cm⁻¹": 336, "breaking": [{"bond": "O–H", "length_Å": 1.518, "order": 0.21}, {"bond": "Cr–O", "length_Å": 2.134, "order": 0.22}], "forming": [{"bond": "O–H", "length_Å": 1.06, "order": 0.56}, {"bond": "Cr–O", "length_Å": 1.88, "order": 0.6}], "moving_hydrogen's_intrinsic_charge_e": 0.41, "centre's_intrinsic_charge_e": 1.51, "atoms_Å": "Cr 0.000 0.000 0.000; F 0.125 -4.482 2.459; C 0.013 -3.256 1.959; F -1.255 -3.071 1.594; F 0.294 -2.383 2.928; C 0.935 -3.049 0.769; O 1.090 -1.773 0.472; C 1.493 -4.095 0.139; C 2.325 -3.932 -1.037; C 2.902 -5.247 -1.612; F 3.634 -5.032 -2.687; F 3.659 -5.855 -0.691; F 1.905 -6.081 -1.932; O 2.581 -2.883 -1.577; H 1.309 -5.085 0.526; F -4.004 -1.312 -3.136; C -2.926 -1.773 -2.506; F -2.142 -2.367 -3.404; F -3.317 -2.685 -1.622; C -2.144 -0.656 -1.799; O -1.155 -1.076 -1.154; C -2.558 0.664 -1.944; C -1.833 1.702 -1.376; C -2.286 3.151 -1.608; F -3.398 3.219 -2.336; F -2.518 3.743 -0.439; F -1.332 3.828 -2.241; O -0.798 1.622 -0.667; H -3.433 0.886 -2.530; F 2.282 3.224 2.355; C 1.918 2.190 3.106; F 1.546 2.654 4.298; F 2.976 1.401 3.280; C 0.793 1.405 2.412; O 1.114 0.987 1.276; C -0.415 1.223 3.078; C -1.427 0.469 2.502; C -2.737 0.255 3.273; F -2.927 -1.042 3.499; F -2.745 0.887 4.445; F -3.762 0.708 2.551; O -1.412 -0.097 1.382; H -0.555 1.651 4.055; O 1.464 -0.162 -1.167; H 1.593 -1.471 -0.411; H 1.323 -0.270 -2.108"}}, "repeat_with_ωB97M-V's_structures": {"reaction": {"enthalpy_at_298_K_kJ_per_mol": {"ωB97M-V": 150.0, "PBE0-D3(BJ)": 140.7, "r²SCAN-D4": 152.6, "ωB97M(2)": 151.8}, "change_from_the_first_kJ_per_mol": {"ωB97M-V electronic energy": -0.5, "zero-point energy": 2.4}}, "barrier": {"enthalpy_at_298_K_kJ_per_mol": {"ωB97M-V": 94.8, "PBE0-D3(BJ)": 95.1, "r²SCAN-D4": 98.7, "ωB97M(2)": 99.9}, "change_from_the_first_kJ_per_mol": {"ωB97M-V electronic energy": 0.0, "zero-point energy": 0.1}}}, "rates": {"method": "Transition-state theory for this one path, with no tunnelling or recrossing, for a free precursor molecule in 100 Pa of the co-reactant. It's capped where the step or its reverse would outrun the collisions of hard spheres 5 Å across. Where the two bind by over about 90 kJ/mol, most of the precursor can be held as their complex, and reacts more slowly than this. It's the forward rate alone, in the high-pressure limit, so a small molecule at a reactor's pressure can be far slower, and a surface far faster. The rates aren't checked against measurements, and an error of 10 kJ/mol changes one 8-fold at 300 °C. The methods share their entropies, whose error can be tenfold too, and isn't in the spread.", "200 °C": {"log10_of_the_rate_per_s": {"ωB97M-V": -7.8, "PBE0-D3(BJ)": -8.2, "r²SCAN-D4": -8.2, "ωB97M(2)": -8.1}, "spread_across_methods_in_powers_of_ten": 0.4, "in_ωB97M-V": {"set_by": "the saddle", "ΔH_kJ_per_mol": 96, "log10_of_the_prefactor_of_exp(−ΔH/RT)_per_s": 2.8}}, "300 °C": {"log10_of_the_rate_per_s": {"ωB97M-V": -6.0, "PBE0-D3(BJ)": -6.3, "r²SCAN-D4": -6.2, "ωB97M(2)": -6.2}, "spread_across_methods_in_powers_of_ten": 0.3, "in_ωB97M-V": {"set_by": "the saddle", "ΔH_kJ_per_mol": 96, "log10_of_the_prefactor_of_exp(−ΔH/RT)_per_s": 2.8}}, "400 °C": {"log10_of_the_rate_per_s": {"ωB97M-V": -4.6, "PBE0-D3(BJ)": -4.9, "r²SCAN-D4": -4.9, "ωB97M(2)": -4.9}, "spread_across_methods_in_powers_of_ten": 0.3, "in_ωB97M-V": {"set_by": "the saddle", "ΔH_kJ_per_mol": 97, "log10_of_the_prefactor_of_exp(−ΔH/RT)_per_s": 2.9}}}, "species": [{"species": "Cr(hfac)3", "name": "tris(hexafluoroacetylacetonato)chromium", "formula": "C15H3CrF18O6", "spin": "quartet", "⟨S²⟩_in_ωB97M-V": 3.766, "spins_tried": ["doublet", "quartet"], "starts_relaxed": {"by the learned potential": 38, "by DFT, until clearly higher": 4}, "in_PBE0-D3(BJ)": {"bonds_to_the_centre": [{"ligand": "hfac", "count": 3, "binds": "by 2 of its 2 possible donor atoms", "distances_Å": {"Cr–O": [1.969, 1.969]}, "sum_of_those_bonds'_orders": 0.79, "ligand's_intrinsic_charge_e": -0.51}], "angles_degrees": {"O–Cr–O": [89, 91, 180]}, "centre's_charge_e": {"intrinsic": 1.52, "Bader": 1.97}, "centre's_intrinsic_spin_population": 2.94, "dipole_moment_D": 0.01, "highest_filled_level_eV": -8.2, "orbital_gap_eV": 4.41, "zero_point_energy_kJ_per_mol": 538.9, "entropy_at_298_K_J_per_mol_K": 940, "strongest_harmonic_infrared_bands_[cm⁻¹,km/mol]": [[1208, 1136], [1245, 1596], [1279, 1523], [1516, 744], [1689, 1465]], "atoms_Å": "Cr 0.000 0.000 0.000; F 2.569 -4.244 1.829; C 1.623 -3.344 2.089; F 0.483 -3.992 2.312; F 1.962 -2.694 3.200; C 1.441 -2.344 0.937; O 0.562 -1.480 1.171; C 2.223 -2.472 -0.204; C 2.087 -1.581 -1.262; C 2.963 -1.759 -2.512; F 2.190 -1.940 -3.580; F 3.702 -0.672 -2.706; F 3.780 -2.806 -2.409; O 1.306 -0.602 -1.345; H 2.942 -3.270 -0.270; F -3.902 -1.652 -3.163; C -3.075 -1.996 -2.178; F -2.340 -3.025 -2.594; F -3.805 -2.393 -1.141; C -2.157 -0.837 -1.759; O -1.359 -1.149 -0.842; C -2.280 0.392 -2.396; C -1.464 1.459 -2.044; C -1.635 2.805 -2.764; F -2.604 2.769 -3.677; F -1.934 3.754 -1.879; F -0.502 3.142 -3.374; O -0.560 1.479 -1.173; H -3.017 0.518 -3.170; F -2.769 0.505 3.685; C -2.363 1.650 3.143; F -2.143 2.521 4.125; F -3.345 2.125 2.380; C -1.110 1.410 2.287; O -1.305 0.602 1.347; C 0.068 2.072 2.607; C 1.218 1.884 1.850; C 2.503 2.632 2.234; F 2.887 3.418 1.233; F 2.340 3.388 3.318; F 3.476 1.758 2.481; O 1.360 1.149 0.842; H 0.091 2.741 3.451"}}, {"species": "H2O", "name": "water", "formula": "H2O", "smiles": "O", "spin": "singlet"}, {"species": "Cr(OH)(hfac)2", "name": "bis(hexafluoroacetylacetonato)(hydroxo)chromium", "formula": "C10H3CrF12O5", "spin": "quartet", "⟨S²⟩_in_ωB97M-V": 3.77, "spins_tried": ["doublet", "quartet"], "starts_relaxed": {"by the learned potential": 38, "by DFT, until clearly higher": 5}, "in_PBE0-D3(BJ)": {"bonds_to_the_centre": [{"ligand": "OH", "count": 1, "distances_Å": {"Cr–O": 1.782}, "bond_order": 0.91, "relaxed_force_constant_N_per_m": 365, "ligand's_intrinsic_charge_e": -0.44}, {"ligand": "hfac", "count": 1, "binds": "by 2 of its 2 possible donor atoms", "distances_Å": {"Cr–O": [1.942, 1.971]}, "sum_of_those_bonds'_orders": 0.79, "ligand's_intrinsic_charge_e": -0.52}, {"ligand": "hfac", "count": 1, "binds": "by 2 of its 2 possible donor atoms", "distances_Å": {"Cr–O": [1.966, 1.972]}, "sum_of_those_bonds'_orders": 0.75, "ligand's_intrinsic_charge_e": -0.54}], "angles_degrees": {"O–Cr–O": [87, 89, 90, 91, 131, 142, 178]}, "centre's_charge_e": {"intrinsic": 1.5, "Bader": 1.9}, "centre's_intrinsic_spin_population": 2.94, "dipole_moment_D": 1.43, "highest_filled_level_eV": -7.65, "orbital_gap_eV": 4.07, "zero_point_energy_kJ_per_mol": 394.0, "entropy_at_298_K_J_per_mol_K": 759, "strongest_harmonic_infrared_bands_[cm⁻¹,km/mol]": [[1204, 605], [1246, 1019], [1279, 997], [1520, 530], [1692, 586]], "atoms_Å": "Cr 0.000 0.000 0.000; O -1.168 -0.985 0.917; H -2.020 -0.590 1.118; F 2.975 -3.377 1.362; C 3.348 -2.614 0.337; F 3.105 -3.273 -0.790; F 4.663 -2.415 0.427; C 2.560 -1.294 0.360; O 1.336 -1.440 0.164; C 3.244 -0.103 0.616; C 2.560 1.093 0.734; C 3.332 2.372 1.083; F 3.170 3.272 0.113; F 4.637 2.152 1.228; F 2.868 2.892 2.216; O 1.323 1.292 0.594; H 4.310 -0.123 0.764; F -3.647 2.762 -0.970; C -2.448 3.343 -0.970; F -2.432 4.261 -1.934; F -2.282 3.961 0.196; C -1.357 2.279 -1.161; O -1.325 1.433 -0.235; C -0.559 2.324 -2.298; C 0.364 1.319 -2.557; C 1.166 1.354 -3.866; F 2.469 1.389 -3.593; F 0.917 0.261 -4.582; F 0.871 2.417 -4.612; O 0.639 0.329 -1.836; H -0.694 3.119 -3.011"}}, {"species": "Hhfac", "name": "hexafluoroacetylacetone (enol)", "formula": "C5H2F6O2", "smiles": "O=C(/C=C(\\O)C(F)(F)F)C(F)(F)F", "spin": "singlet"}], "run_times": ["search over shapes, conformers and spins, with the learned potential OrbMol-v2, 4 runs (3 to 43 atoms): 13 to 615 s each on 4 vCPUs (AMD EPYC, Intel Xeon).", "PBE0-D3(BJ) relaxations and vibrations, in the DFT code (43 atoms): 4,628 s on 32 vCPUs (Intel Xeon).", "single points in four functionals, with PBE0's charges and bond orders, in the DFT code, 5 runs (43 to 46 atoms): 1,132 to 2,172 s each on 32 vCPUs (AMD EPYC, Intel Xeon).", "PBE0-D3(BJ) relaxations and vibrations, in the DFT code (3 atoms): 7 s on 4 vCPUs (AMD EPYC).", "single points in four functionals, with PBE0's charges and bond orders, in the DFT code, 2 runs (3 atoms): 9 to 13 s each on 4 vCPUs (AMD EPYC).", "PBE0-D3(BJ) relaxations and vibrations, in the DFT code (31 atoms): 16,498 s on 16 vCPUs (AMD EPYC).", "single points in four functionals, with PBE0's charges and bond orders, in the DFT code, 2 runs (31 atoms): 751 to 883 s each on 16 vCPUs (AMD EPYC, Intel Xeon).", "PBE0-D3(BJ) relaxations and vibrations, in the DFT code (15 atoms): 81 s on 8 vCPUs (AMD EPYC).", "single points in four functionals, with PBE0's charges and bond orders, in the DFT code, 2 runs (15 atoms): 58 to 77 s each on 8 vCPUs (AMD EPYC).", "search for the saddle point, with the learned potential OrbMol-v2 (46 atoms): 1,028 s on 4 vCPUs (Intel Xeon).", "PBE0-D3(BJ) saddle search and vibrations, in the DFT code (46 atoms): 1,264 s on 32 vCPUs (AMD EPYC).", "ωB97M-V relaxation and vibrations, in the DFT code, 2 runs (31 to 43 atoms): 2,136 to 2,420 s each on 32 vCPUs (AMD EPYC, Intel Xeon).", "ωB97M-V relaxation and vibrations, in the DFT code (3 atoms): 12 s on 4 vCPUs (AMD EPYC).", "ωB97M-V relaxation and vibrations, in the DFT code (15 atoms): 109 s on 16 vCPUs (AMD EPYC).", "ωB97M-V saddle search, relaxations and vibrations, in the DFT code (46 atoms): 308 s on one H100."]}